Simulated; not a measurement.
{"formula": "Cs2AuO2", "space_group": "I4/mmm", "property": "Bader charges", "method": {"name": "r²SCAN+rVV10, with Bader's analysis of the density", "program": "our DFT code", "known_error": "In our tests on over 100 crystals, our DFT code's and VASP's mean charges of an element differed by 0.01 e in the median, and by about 0.3 e at most, in perchlorates, where our DFT code's match a calculation with all the electrons."}, "notes": ["A Bader charge is not an oxidation state: in a salt it's usually smaller, and in an alloy it also counts how the atoms share the space.", "Our own script averages the atoms' charges, and gives any maximum of the density on a bond between two like atoms of a non-metal or metalloid to those atoms.", "The values leave out spin–orbit coupling.", "The remaining notes are on the crystal's structure and ground state.", "Where the moments lie on non-metals, the gap in r²SCAN+rVV10 can be far narrower than a hybrid functional's.", "r²SCAN+rVV10 can choose the wrong magnetic order, or give one to a crystal that really has none."], "caution": "The crystal's structure or ground state is in some doubt; see the notes after the results.", "values": {"mean_charges_e": {"Cs": 0.83, "Au": 0.38, "O": -1.02}, "mean_basin_volumes_Å3": {"Cs": 34.8, "Au": 30.6, "O": 16.5}}, "structure": {"cell": {"a": 4.35, "c": 14.088}, "sites": [["Cs", "4e", 0, 0, 0.347], ["Au", "2a", 0, 0, 0], ["O", "4e", 0, 0, 0.1359]], "relaxed_in": "r²SCAN+rVV10", "starting_structure": "a calculated one from the Alexandria database"}, "ground_state": {"method": "r²SCAN+rVV10", "program": "our DFT code", "energy_above_hull_meV_per_atom": 26, "magnetic_order": "antiferromagnetic", "kind_of_order_is_decided_in_this_method": false}, "notes_on_the_results": {"notes": ["The remaining notes are on the crystal's structure and ground state.", "The magnetic order is undecided, since the lowest states are too close to rank with confidence. DFT often gives a metal weak moments that the real one lacks, so this one's may not be real.", "A distortion to a lower symmetry strains the crystal by up to 2.0%, which is averaged out in the structure that is given."]}, "run_times": {"this_property": ["Our DFT code, r²SCAN+rVV10 single point with Bader charges (10 atoms, 360 k-points, spin-polarised): 56 s on 16 vCPUs (Intel Xeon)."]}}